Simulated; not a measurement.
{"formula": "MnMoS4", "space_group": "P-6m2", "property": "magnetic ground state among collinear orders", "method": {"name": "r²SCAN+rVV10", "program": "dft", "known_error": "On insulators without a U in our tests, it told rightly whether a magnet has a net moment or is an antiferromagnet in 124 of 135, missed measured ordered moments by 0.4 μB on average, and gave an order to 9 of 22 that really have none. Its competing phases and elements may have used one too. Put on one zero, their energies agreed within 0.13 meV per atom in nine of ten, but about one magnetic run in fifty ended in another state."}, "notes": ["The moments are spins alone, and a site's is that within a sphere whose radius is about 0.4 of its atom's shortest bond.", "A label such as S1 counts that element's sites, in the structure's order.", "Without a U, the gap in r²SCAN+rVV10 of a compound with moments on an open d shell can be several times too narrow."], "caution": "Some of these results are doubtful; see the notes after them.", "values": {"magnetic_order": "antiferromagnetic", "kind_of_order_is_decided_in_this_method": true, "net_moment_μB_per_formula_unit": 0.0, "site_moments_μB": {"Mn": [2.73, -2.73], "S1": [0.04, -0.04]}, "list_of_orders": [{"order": "the ground state's order (spins opposed in 2/3 of the Mn–Mn pairs at 3.21 Å, 1/3 at 5.57 Å and all at 12.13 Å)", "energy_meV_per_magnetic_atom": -252}, {"order": "spins opposed in 2/3 of the Mn–Mn pairs at 3.21 Å, 1/3 at 5.57 Å and half at 12.13 Å", "energy_meV_per_magnetic_atom": -252}, {"order": "spins opposed in 2/3 of the Mn–Mn pairs at 3.21 Å, 1/3 at 5.57 Å and none at 12.13 Å", "energy_meV_per_magnetic_atom": -252}, {"order": "spins opposed in 2/3 of the Mn–Mn pairs at 3.21 Å, 2/3 at 5.57 Å and all at 12.13 Å", "energy_meV_per_magnetic_atom": -234}, {"order": "parallel spins", "energy_meV_per_magnetic_atom": 0}]}, "structure": {"cell": {"a": 3.198, "c": 12.05}, "sites": [["Mn", "1a", 0, 0, 0], ["Mo", "1d", "1/3", "2/3", 0.5], ["S", "2h", "1/3", "2/3", 0.1168], ["S", "2i", "2/3", "1/3", 0.3716]], "relaxed_in": "r²SCAN+rVV10", "starting_structure": "a calculated one from the Open Quantum Materials Database"}, "ground_state": {"method": "r²SCAN+rVV10", "program": "dft", "energy_above_hull_meV_per_atom": 85}, "notes_on_the_results": {"notes": ["By their coarse meshes of k-points, the list's energies can be several meV off.", "The crystal's relaxation moved far from the starting structure.", "The crystal's relaxation began in space group Amm2 with 6 atoms in the primitive cell, and ended within 0.03 Å of the higher symmetry of space group P-6m2.", "Spins are opposed in 2/3 of the Mn–Mn pairs at 3.20 Å.", "This is the lowest state found from 13 collinear starts. The list's distances and energies, per Mn, are from rougher runs with fewer k-points, on the structure relaxed from parallel spins. With the two compared states relaxed and with the full k-points, this state lies 284 meV per Mn below parallel spins. The list leaves out further states, from −232 up. In the list, the state at 0 is a metal.", "By our own fit to the orders' energies, the Mn–Mn pairs at 3.21 Å favour opposed spins, yet this order has 1/3 of them parallel. So a non-collinear order, which this search leaves out, is likely to be lower.", "In its magnetic order, a distortion strains the crystal by up to 0.3% and shifts atoms by up to 0.04 Å, which is averaged out in the structure that is given."]}}